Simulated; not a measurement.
{"material": "W(110) on Sc₂O₃(110) (bixbyite structure)", "family": "metal films on oxides and halides", "design": {"metal": "W(110)", "substrate": "Sc2O3(110)"}, "interface": "W(110) on Sc₂O₃(110) (bixbyite structure)", "metal_structure": "bcc", "model": "A clean film on a clean face, at 0 K. It is strained to a common cell with at least six of its atoms to a layer, and never to a smaller one or a multiple of that, even where the two lattices match, so it usually meets the face at many different sites. The work of adhesion is the work to part them, or twice the metal's surface energy if that is less. The contact angle follows from it by the Young–Dupré equation.", "method": "r²SCAN+rVV10 with PAW at 450 eV, in the DFT code. The learned potential PET-MAD searched for the face's reconstruction and the film's placing, and DFT relaxed the lowest that it found, with the ceramic's lower half held and the film's outer layers rigid. There is no dipole correction. Each material's crystal and surface energy, and an insulator's band edges, were calculated once beforehand, and aren't among this design's timed runs.", "check_against_measurements": {"summary": "The work of adhesion was compared with published wetting, mostly read at second hand (Harding 1970, Ogino 1973, Li 1992, Gladkikh 2015, and others). Nearly all is of liquid drops, whose works were divided by 0.78, the median ratio of the liquids' measured tensions to the calculated surface energies. On 46 pairs, changes were 0.73 J/m² off, against 0.84 for predicting none, but changes of substrate alone were no better than predicting none, and Fe, Co and Ni on silica came out about 1 J/m² too low. So the least change is supported only for a change of metal. A single contact angle, fitted to all pairs, does better, at 0.60. Pairs that reacted in the laboratory were left out, though some are allowed here, such as Ti on MgO. The angle was not scored, and the height and the barrier are unchecked. Three pairs that were found later, on Y₂O₃ and BaTiO₃, were missed by 0.4 to 0.6 J/m², and leave those figures nearly as they are. Only 16 of the listed crystals were compared, so the rest are unchecked, as are films of Sb, Bi and compounds.", "properties": {"work of adhesion": {"bar": "missed, with an error in a change of 0.73 J/m² where at most 0.45 was allowed, and 73% of signs right where 80% were needed", "least_change_taken_as_resolved": "0.8 J/m²"}}, "failed": {"a work of adhesion's change between two substrates": "an error in a change of 0.68 J/m², against a bar of 0.45 and 0.60 for predicting no change"}}, "known_limit": "The work to part is the strained film's, while the metal's surface energy is the unstrained one. The contact angle, the cap on the work of adhesion and any interface energy therefore mix the two, and may be biased where the strain changes the film's area by over 5%, as it does in this cell. The size of that bias wasn't calculated.", "work_of_adhesion_J_per_m2": 1.75, "work_to_part_J_per_m2": 1.75, "work_to_part_before_sides_relax_J_per_m2": 2.82, "work_to_part_by_PET_MAD_J_per_m2": 1.31, "contact_angle_degrees": 124, "metal_surface_energy_J_per_m2": 3.91, "ceramic_surface_energy_mean_of_both_faces_J_per_m2": 1.65, "first_layer_above_highest_ceramic_atom_angstrom": 1.78, "first_layer_to_nearest_ceramic_atom": {"W–Sc": {"least_angstrom": 2.71, "mean_angstrom": 3.07}, "W–O": {"least_angstrom": 2.05, "mean_angstrom": 2.7}}, "area_angstrom2": 68.1, "film_principal_strains": [0.0347, 0.0347], "angle_as_laid_between_film_shortest_in_plane_bond_and_face_shortest_repeat_degrees": 0.0, "k_mesh": [3, 3, 1], "electron_barrier_with_HSE06_edges_eV": 1.7, "ceramic_HSE06_gap_on_its_mesh_eV": 5.7, "barrier_range_over_the_middle_atoms_eV": 0.3, "barrier_definition": "The bulk's HSE06 conduction edge, lined up on the electrostatic potential at the slab's middle atoms, less the slab's r²SCAN+rVV10 Fermi level. The range is the span of those atoms' line-ups. That span is between single sites of a thin, relaxed slab, and isn't the mean's error. In 101 test designs the innermost atoms alone moved the mean by at most about 0.25 eV.", "bulk_HSE06_and_r2SCAN_edges_seconds_on_16_CPUs": 738, "structure_relaxed_by_PET_MAD": {"cell_angstrom": [[-2.833, 8.012, 0.0], [-8.498, 0.0, 0.0], [0.0, 0.0, 32.259]], "elements": ["Sc", "O", "O", "O", "Sc", "Sc", "O", "O", "O", "Sc", "O", "Sc", "O", "O", "Sc", "Sc", "O", "O", "Sc", "O", "Sc", "O", "O", "O", "Sc", "Sc", "O", "O", "O", "Sc", "O", "Sc", "O", "O", "Sc", "Sc", "O", "O", "Sc", "O", "Sc", "O", "O", "O", "Sc", "Sc", "O", "O", "O", "Sc", "O", "Sc", "O", "O", "Sc", "Sc", "O", "O", "Sc", "O", "Sc", "O", "O", "O", "Sc", "Sc", "O", "O", "O", "Sc", "O", "Sc", "O", "O", "Sc", "Sc", "O", "O", "Sc", "O", "W", "W", "W", "W", "W", "W", "W", "W", "W", "W", "W", "W", "W", "W", "W", "W", "W", "W", "W", "W", "W", "W", "W", "W", "W", "W", "W", "W", "W", "W", "W", "W", "W", "W", "W", "W"], "positions_angstrom": [[-7.443, 5.086, 5.617], [-3.142, 1.201, 5.5], [-3.72, 6.732, 5.508], [-8.065, 7.026, 5.58], [-4.467, 2.662, 5.794], [-10.151, 6.725, 5.796], [-7.642, 0.672, 5.874], [-9.337, 4.728, 5.83], [-6.386, 3.327, 5.669], [-1.221, 0.722, 5.96], [-3.653, 3.979, 7.0], [-6.903, 7.855, 7.01], [-6.36, 5.746, 7.156], [-9.188, 2.316, 7.304], [-4.261, 5.977, 7.326], [-7.137, 2.012, 7.245], [-5.024, 1.665, 7.42], [-2.196, 6.198, 7.683], [-1.625, 4.112, 7.621], [-4.843, 7.965, 7.674], [-4.477, 3.147, 8.888], [-7.681, 0.73, 8.933], [-7.677, 7.304, 8.915], [-6.605, 3.238, 8.996], [-6.884, 5.288, 9.134], [-1.202, 1.279, 9.107], [-8.908, 4.862, 9.195], [-4.722, 5.174, 9.267], [-2.437, 3.002, 9.269], [-9.705, 6.878, 9.362], [-2.162, 0.096, 10.507], [-6.889, 1.864, 10.559], [-4.737, 2.042, 10.587], [-2.42, 5.863, 10.77], [-7.082, 8.01, 10.808], [-1.422, 4.009, 10.836], [-8.91, 2.149, 10.91], [-6.601, 5.97, 11.083], [-4.452, 6.153, 11.085], [-9.168, 7.912, 11.157], [-1.617, 1.147, 12.3], [-8.898, 4.984, 12.445], [-6.608, 2.832, 12.444], [-2.429, 3.138, 12.492], [-10.116, 6.726, 12.542], [-4.454, 2.717, 12.561], [-4.745, 4.776, 12.683], [-3.653, 0.72, 12.746], [-3.656, 7.292, 12.743], [-6.88, 4.883, 12.842], [-9.274, 8.009, 13.987], [-9.726, 3.867, 14.05], [-0.675, 1.791, 14.061], [-6.335, 6.31, 14.316], [-7.088, 2.008, 14.279], [-4.246, 6.008, 14.286], [-2.182, 5.677, 14.338], [-4.991, 2.242, 14.596], [-4.44, 0.134, 14.543], [-7.69, 4.002, 14.783], [-10.119, 7.136, 15.734], [-4.815, 4.745, 15.985], [-2.057, 3.274, 15.88], [-3.777, 7.27, 15.906], [-1.259, 1.273, 16.017], [-6.837, 5.29, 16.168], [-3.289, 0.872, 16.191], [-7.587, 1.169, 16.158], [-8.064, 7.002, 16.273], [-4.054, 2.868, 16.302], [-7.724, 4.101, 17.818], [-3.926, 5.905, 17.489], [-10.404, 5.932, 17.281], [-5.195, 2.076, 17.821], [-1.283, 4.102, 17.646], [-7.149, 8.042, 17.762], [-5.939, 6.263, 17.943], [-1.037, 1.999, 18.009], [-7.292, 2.13, 17.87], [-3.366, 4.005, 18.402], [-13.86, 12.918, 20.171], [-12.67, 10.059, 20.004], [-10.632, 12.106, 20.111], [-11.855, 7.495, 20.286], [-9.616, 9.245, 20.38], [-15.932, 10.99, 19.895], [-8.81, 6.655, 20.281], [-14.973, 8.527, 20.431], [-17.034, 14.02, 19.975], [-15.375, 13.291, 22.299], [-14.396, 10.701, 22.303], [-12.214, 12.394, 22.301], [-13.413, 7.981, 22.388], [-11.247, 9.799, 22.345], [-9.032, 11.607, 22.244], [-10.303, 7.059, 22.382], [-8.111, 8.903, 22.421], [-7.171, 6.204, 22.335], [-13.77, 12.883, 24.524], [-12.826, 10.212, 24.524], [-10.622, 11.993, 24.524], [-11.882, 7.542, 24.524], [-9.678, 9.322, 24.524], [-15.973, 11.103, 24.524], [-8.734, 6.651, 24.524], [-15.029, 8.432, 24.524], [-16.918, 13.773, 24.524], [-15.344, 13.328, 26.759], [-14.4, 10.658, 26.759], [-12.196, 12.438, 26.759], [-13.455, 7.987, 26.759], [-11.252, 9.767, 26.759], [-9.049, 11.548, 26.759], [-10.308, 7.096, 26.759], [-8.105, 8.877, 26.759], [-7.16, 6.206, 26.759]]}, "structure_relaxed_by_DFT": {"cell_angstrom": [[-2.833, 8.012, 0.0], [-8.498, 0.0, 0.0], [0.0, 0.0, 32.259]], "elements": ["Sc", "O", "O", "O", "Sc", "Sc", "O", "O", "O", "Sc", "O", "Sc", "O", "O", "Sc", "Sc", "O", "O", "Sc", "O", "Sc", "O", "O", "O", "Sc", "Sc", "O", "O", "O", "Sc", "O", "Sc", "O", "O", "Sc", "Sc", "O", "O", "Sc", "O", "Sc", "O", "O", "O", "Sc", "Sc", "O", "O", "O", "Sc", "O", "Sc", "O", "O", "Sc", "Sc", "O", "O", "Sc", "O", "Sc", "O", "O", "O", "Sc", "Sc", "O", "O", "O", "Sc", "O", "Sc", "O", "O", "Sc", "Sc", "O", "O", "Sc", "O", "W", "W", "W", "W", "W", "W", "W", "W", "W", "W", "W", "W", "W", "W", "W", "W", "W", "W", "W", "W", "W", "W", "W", "W", "W", "W", "W", "W", "W", "W", "W", "W", "W", "W", "W", "W"], "positions_angstrom": [[-7.443, 5.086, 5.617], [-3.142, 1.201, 5.5], [-3.72, 6.732, 5.508], [-8.065, 7.026, 5.58], [-4.467, 2.662, 5.794], [-10.151, 6.725, 5.796], [-7.642, 0.672, 5.874], [-9.337, 4.728, 5.83], [-6.386, 3.327, 5.669], [-1.221, 0.722, 5.96], [-3.653, 3.979, 7.0], [-6.903, 7.855, 7.01], [-6.36, 5.746, 7.156], [-9.188, 2.316, 7.304], [-4.261, 5.977, 7.326], [-7.137, 2.012, 7.245], [-5.024, 1.665, 7.42], [-2.196, 6.198, 7.683], [-1.625, 4.112, 7.621], [-4.843, 7.965, 7.674], [-4.477, 3.147, 8.888], [-7.681, 0.73, 8.933], [-7.677, 7.304, 8.915], [-6.605, 3.238, 8.996], [-6.884, 5.288, 9.134], [-1.202, 1.279, 9.107], [-8.908, 4.862, 9.195], [-4.722, 5.174, 9.267], [-2.437, 3.002, 9.269], [-9.705, 6.878, 9.362], [-2.162, 0.096, 10.507], [-6.889, 1.864, 10.559], [-4.737, 2.042, 10.587], [-2.42, 5.863, 10.77], [-7.082, 8.01, 10.808], [-1.422, 4.009, 10.836], [-8.91, 2.149, 10.91], [-6.601, 5.97, 11.083], [-4.452, 6.153, 11.085], [-9.168, 7.912, 11.157], [-1.626, 1.145, 12.308], [-8.896, 4.988, 12.419], [-6.612, 2.828, 12.419], [-2.435, 3.142, 12.473], [-10.121, 6.721, 12.553], [-4.458, 2.715, 12.572], [-4.742, 4.772, 12.668], [-3.654, 0.716, 12.73], [-3.659, 7.289, 12.733], [-6.88, 4.877, 12.852], [-9.284, 8.01, 13.961], [-9.718, 3.863, 14.041], [-0.679, 1.787, 14.033], [-6.331, 6.314, 14.292], [-7.092, 2.002, 14.268], [-4.251, 6.004, 14.295], [-2.179, 5.672, 14.327], [-4.999, 2.241, 14.574], [-4.45, 0.129, 14.542], [-7.686, 3.999, 14.733], [-10.129, 7.137, 15.744], [-4.816, 4.737, 15.955], [-2.056, 3.273, 15.843], [-3.787, 7.266, 15.888], [-1.265, 1.27, 16.012], [-6.844, 5.292, 16.174], [-3.29, 0.868, 16.148], [-7.601, 1.168, 16.119], [-8.078, 7.001, 16.234], [-4.054, 2.866, 16.303], [-7.747, 4.095, 17.71], [-3.949, 5.903, 17.485], [-10.42, 5.919, 17.267], [-5.22, 2.042, 17.748], [-1.306, 4.082, 17.616], [-7.164, 8.047, 17.737], [-5.957, 6.248, 17.894], [-1.043, 1.998, 17.963], [-7.297, 2.134, 17.824], [-3.392, 3.986, 18.358], [-13.838, 12.925, 20.13], [-12.686, 10.039, 19.987], [-10.628, 12.095, 20.08], [-11.854, 7.498, 20.241], [-9.6, 9.28, 20.333], [-15.94, 11.001, 19.896], [-8.832, 6.664, 20.222], [-15.008, 8.499, 20.38], [-17.048, 13.988, 19.958], [-15.367, 13.295, 22.236], [-14.383, 10.705, 22.248], [-12.205, 12.412, 22.244], [-13.414, 7.987, 22.319], [-11.242, 9.809, 22.296], [-9.03, 11.602, 22.215], [-10.302, 7.075, 22.318], [-8.098, 8.916, 22.363], [-7.172, 6.191, 22.285], [-13.766, 12.892, 24.466], [-12.822, 10.221, 24.466], [-10.619, 12.002, 24.466], [-11.878, 7.551, 24.466], [-9.675, 9.331, 24.466], [-15.97, 11.112, 24.466], [-8.73, 6.66, 24.466], [-15.025, 8.441, 24.466], [-16.914, 13.782, 24.466], [-15.34, 13.337, 26.701], [-14.396, 10.666, 26.701], [-12.193, 12.447, 26.701], [-13.452, 7.996, 26.701], [-11.248, 9.776, 26.701], [-9.045, 11.557, 26.701], [-10.304, 7.106, 26.701], [-8.101, 8.886, 26.701], [-7.157, 6.215, 26.701]]}, "notes_on_the_results": {"warnings": ["The ceramic's highest atom, from which the height is taken, is one O that stands 0.29 Å higher than the top of the bare face. It needn't have risen alone."]}, "run_times": ["search of a film's placings with PET-MAD (116 atoms): 89 s on 16 vCPUs (Intel Xeon).", "r²SCAN+rVV10 relaxation of a slab, 5 runs (36 to 116 atoms): 47 to 340 s each on 16 vCPUs (AMD EPYC, Intel Xeon).", "r²SCAN+rVV10 levels of a slab (116 atoms): 63 s on 16 vCPUs (AMD EPYC)."]}